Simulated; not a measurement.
{"formula": "Nb2MoO8", "space_group": "P1", "property": "surface energy and band edges", "of": {"face": "(0 1 -1)", "terminations": ["O, with NbO at 1.67 Å, O at 2.58 Å and O at 3.36 Å beneath it as cut", "O, with O at 1.36 Å, NbO at 1.68 Å, O at 2.56 Å and Mo at 2.94 Å beneath it as cut"]}, "method": {"name": "r²SCAN on a slab", "program": "dft"}, "notes": ["The cut isn't flat, but goes round some atoms.", "The cut breaks 9.5 Nb–O (2.18 to 2.21 Å) and 2.4 Mo–O (2.28 Å) bonds per nm², for the two new faces together.", "The slab's two sides differ, so its energy and stress are their means, and any pair of numbers is in the order of the terminations.", "The slab is bare and stoichiometric. A learned potential (PET-OMat) chose its cut.", "The remaining notes are on the crystal's structure and ground state.", "The gap in r²SCAN is typically 20 to 30% too narrow, by our tests."], "caution": "Some of these results are doubtful; see the notes after them.", "values": {"mean_surface_energy_J_per_m2": null, "ionisation_energy_eV": null, "electron_affinity_eV": null}, "structure": {"cell": {"a": 3.855, "b": 3.982, "c": 10.274, "alpha": 89.59, "beta": 79.19, "gamma": 89.85}, "sites": [["Nb", "1a", 0, 0, 0], ["Nb", "1a", 0.3686, 0.1323, 0.2625], ["Mo", "1a", 0.2764, 0.1532, 0.6317], ["O", "1a", 0.1059, 0.0658, 0.8135], ["O", "1a", 0.238, 0.5828, 0.6315], ["O", "1a", 0.2877, 0.0742, 0.4492], ["O", "1a", 0.3681, 0.5784, 0.2603], ["O", "1a", 0.4761, 0.0607, 0.0486], ["O", "1a", 0.7226, 0.0939, 0.6315], ["O", "1a", 0.8936, 0.072, 0.2135], ["O", "1a", 0.9983, 0.5542, 0.0014]], "relaxed_in": "r²SCAN", "starting_structure": "a calculated one from the Alexandria database", "slab": {"atoms": 55, "thickness_A": 18.5, "surface_cell": {"a": 3.85, "b": 11.04, "gamma": 80.0}}}, "ground_state": {"method": "r²SCAN", "program": "dft", "energy_above_hull_meV_per_atom": 14, "magnetic_order": "none"}, "notes_on_the_results": {"notes": ["As cut, the slab has an electric field inside, from a polar cut or from charge that passes between its sides, and it wasn't relaxed. Another termination of this face needn't have one. Such a field tilts a slab's levels, and makes its energy depend on its thickness. So its figures are unreliable, and none is given as a value."], "on_the_method": {"known_error": "None applies, since it gives no value."}}, "run_times": {"this_property": ["The learned potential PET-OMat, first guess at the structure, which DFT may not use (11 atoms): 11 s on 4 vCPUs (Intel Xeon).", "The learned potential PET-OMat, screening and relaxations of candidate slabs, 6 runs (at most 128 atoms): from 83 s (1 face) to 9.2 min (14 faces) on 16 vCPUs, summing to 23 min.", "r²SCAN single point, 21 runs: from 26 s (33 atoms, 36 k-points, cell with vacuum) to 7.2 min (110 atoms, 40 k-points, cell with vacuum) on 16 vCPUs (AMD EPYC), summing to 35 min.", "r²SCAN single point, 7 runs: from 10 s (11 atoms, 84 k-points) to 18 s (22 atoms, 42 k-points) on 4 vCPUs (AMD EPYC), summing to 96 s.", "r²SCAN single point with band energies, 2 runs (11 atoms, bands at 1 k-point): 9 s (50 k-points) and 10 s (60 k-points) on 4 vCPUs (AMD EPYC).", "HSE06 single point with band energies (11 atoms, 60 k-points, bands at 4 k-points): 25 s on 16 vCPUs (AMD EPYC).", "Together these used 15 vCPU-hours.", "These runs were for 8 cuts of its faces together."]}}